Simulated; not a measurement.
{"formula": "MnGa2WO8", "space_group": "Cmmm", "property": "magnetocrystalline anisotropy and orbital moments", "method": {"name": "r²SCAN with spin–orbit coupling, in the projected form, by second variation", "program": "dft", "known_error": "On insulators with first-row d³ or high-spin d⁵ ions in our tests, it missed the measured anisotropy by up to 0.35 meV per magnetic atom. On eight of those in the DFT code, second variation missed by up to 0.13 meV, which was half of that crystal's measured value, and gave the wrong sign for one with a tiny anisotropy. r²SCAN has no unique form for spins that can tilt. On 60 random magnets with small cells, in the DFT code but with older PAW data and coarser k-meshes, the spin–orbit part in its multicollinear form, which we trust less, differed from the projected form's by a median of 21%, and had the other sign for 6. In the projected form, second variation came within 10% of self-consistent runs for 56 of the 58 of those that had both."}, "notes": ["In the calculated order, spins are opposed in half of the Mn–Mn pairs at 4.58 Å and in all at 5.85 Å. The real crystal's pattern can be another.", "With so heavy an element, second variation can be a third off a self-consistent result.", "The anisotropy is for 0 K, and includes the dipolar energy. We haven't tested the orbital moments against measurements.", "An element's sites are numbered as they come in the structure.", "The remaining notes are on the crystal's structure and ground state.", "In our tests on oxides, the gap in r²SCAN with a U missed measured ones by 0.5 eV on average, and was about as often too wide as too narrow.", "r²SCAN+U can choose the wrong magnetic order, or give one to a crystal that really has none."], "structure": {"cell": {"a": 6.316, "b": 6.622, "c": 5.853}, "sites": [["Mn", "2a", 0, 0, 0], ["Ga", "4l", 0, 0.5, 0.242], ["W", "2d", 0, 0, 0.5], ["O", "4g", 0.297, 0, 0], ["O", "4h", 0.3037, 0, 0.5], ["O", "8n", 0, 0.1884, 0.2526]], "relaxed_in": "r²SCAN+U (U = 1.7 eV on Mn and 3 eV on W)", "starting_structure": "a calculated one from the Alexandria database"}, "values": {"anisotropy_constant_MJ_per_m3": 0.046, "anisotropy_energy_meV_per_magnetic_atom": 0.035, "easy_axis": "[130]", "hard_axis": "c", "direction_is_clear_of_the_known_error": false, "orbital_moments_μB": {"spins along [130]": {"Mn": -0.016}, "spins along [1 −0.30 0]": {"Mn": -0.025}}}, "ground_state": {"method": "r²SCAN+U", "program": "dft", "energy_above_hull_meV_per_atom": 41, "magnetic_order": "antiferromagnetic"}, "notes_on_the_results": {"notes": ["Spin–orbit coupling is added to the collinear state by second variation. In r²SCAN the spin moments within atomic spheres are Mn ±2.48, O1 ±0.05 μB. This calculation leaves out the U, so its moments and gap differ from the ground state's. Without spin–orbit coupling, and on a rough k-mesh, the gap is about 1.3 eV.", "The easiest direction comes out as [130]. Spins along [1 −0.30 0] cost 0.0353 meV per magnetic atom more, and along c, the hardest, 0.2053. The barrier between the first two is K = 0.046 MJ/m³. K is less than semilocal functionals usually miss by in an insulator, so which direction is easier isn't settled. The order has less symmetry than the crystal, and this is for the domain whose spins are reversed by the shortest step along [1 −1 0] and kept by that along [110].", "In meV per magnetic atom, the energy along [1 −0.30 0] less that along [130] is made of +0.0257 from spin–orbit coupling in second variation and +0.0096 from the dipolar fields between the atoms (without a sample's shape). Half the change in each element's spin–orbit energy is Mn +0.0407, Ga −0.0051, W −0.0154, O +0.0081. That splits what two elements cause together equally between them, and would add up to the first part if second order were exact.", "Orbital moments are means over a site's atoms, projected on orthogonalised (Löwdin) atomic orbitals, in second variation, and positive where parallel to the atom's spin.", "The dipolar part is summed over the spin density of the run without spin–orbit coupling. It leaves out each atom's field on itself, taking an atom to be all the points that lie nearest to it. With touching spheres as the atoms, it would be +0.0149 meV per magnetic atom, in place of +0.0096.", "In its projected form, r²SCAN sees the spin density only along the direction that is being tested, so a tilt of the spins away from that direction has no exchange field.", "The finest k-mesh has 360 points, with a smearing of 0.05 eV. The directions are compared by their free energies at that smearing. The PAW data and the cutoff, of 594 eV, are the defaults of the DFT code."]}, "run_times": {"this_property": ["r²SCAN single point (24 atoms, 45 k-points, spin-polarised): 39 s on 4 vCPUs (Intel Xeon).", "NumPy and SciPy, dipolar sum over the spin density: 24 s on 4 vCPUs (Intel Xeon).", "r²SCAN single point with force-theorem magnetic anisotropy, continued from the converged state (24 atoms, 45 k-points, 360-point k-mesh for the non-self-consistent bands, spin-polarised): 6.2 min on 4 vCPUs (Intel Xeon).", "Together these used 29 vCPU-minutes."]}}